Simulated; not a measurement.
{"formula": "Ba4Ti3O10", "space_group": "Fmm2", "property": "point defect", "of": {"defect": "Ti vacancy", "site": ["Ti", "8c", 0, 0.1374, 0.4879]}, "method": {"name": "r²SCAN supercell at one k-point, searched from several starting structures in PBEsol, corrected for its size, and set against HSE06's band edges", "program": "VASP 6.6.1, with our DFT code for the band edges and the permittivity, and pydefect 0.10.1 for the correction", "known_error": "This sort of defect wasn't checked systematically, but donors' levels deeper than 0.1 eV were 0.4 eV from measured ones on average, and anion vacancies' 0.6 eV, and localised holes were up to 0.8 eV too deep; formation energies were 0.5 eV off for Schottky and Frenkel pairs, nearly all in halides, and a like calculation of neutral oxygen vacancies was 0.8 eV off."}, "notes": ["At a charge of −2 or above, the vacancy's holes can bond the anions around it in many ways. So further starting structures brought those anions together, or moved one towards the empty site. The most promising new structures, if any, were also relaxed in r²SCAN, and count where it finds them clearly lower. A still lower one isn't ruled out.", "Only the nearest neighbours are listed, so longer bonds may be left out. In such a compound of Ti, HSE06's gap may be too wide as well as too narrow, and the levels' depths err with it. The edges' error also passes into the formation energies of charged states, and of those with a shallow or localised carrier.", "The remaining notes are on the crystal's structure and ground state.", "The gap in r²SCAN is typically 20 to 30% too narrow, by our tests."], "caution": "Some of these results are doubtful; see the notes after them.", "structure": {"cell": {"a": 5.701, "b": 29.168, "c": 5.722}, "sites": [["Ba", "8c", 0, 0.0677, 0], ["Ba", "8c", 0, 0.2016, 0.0016], ["Ti", "4a", 0, 0, 0.4855], ["Ti", "8c", 0, 0.1374, 0.4879], ["O", "8c", 0, 0.068, 0.5158], ["O", "8c", 0, 0.2036, 0.5152], ["O", "8d", 0.244, 0, 0.2691], ["O", "16e", 0.2446, 0.1369, 0.2669]], "relaxed_in": "r²SCAN", "starting_structure": "a calculated one from the Materials Project"}, "values": {"host_band_gap_eV": 3.84, "stable_charges": [2, 0, -3, -4], "further_charges_may_be_stable": true, "transition_levels": [{"charges": "+2/0", "above_valence_band_eV": 0.93, "below_conduction_band_eV": 2.91}, {"charges": "0/-3", "above_valence_band_eV": null, "below_conduction_band_eV": null}, {"charges": "-3/-4", "above_valence_band_eV": 1.69, "below_conduction_band_eV": 2.16, "kind": "hole localised at the defect"}], "formation_energy_with_fermi_level_at_valence_band_top_eV": {"+2": 2.57, "+1": 3.59, "0": 4.43, "-1": 6.18, "-2": 7.08, "-3": 8.19, "-4": 9.87}, "formation_energy_with_fermi_level_in_mid_gap_eV": 2.19, "growth_for_these_energies": {"favours_the_defect": "most", "chemical_potentials_from_elements_at_0_K_eV": {"Ti": -8.88}, "in_equilibrium_with": ["O₂ gas at 1000 K and 1 bar", "solid Ba₂TiO₄ from the Materials Project", "solid BaTiO₃ from the Materials Project"]}, "opposite_growth": {"chemical_potentials_from_elements_at_0_K_eV": {"Ti": -0.27}, "in_equilibrium_with": ["solid Ba₂TiO₄ from the Materials Project", "solid BaTiO₃ from the Materials Project", "solid Ti₂O from the Materials Project"], "adds_to_formation_energy_eV": 8.61}, "unpaired_electrons": {"+2": 0, "0": 0, "-3": 1, "-4": 0}}, "ground_state": {"method": "r²SCAN", "program": "our DFT code", "energy_above_hull_meV_per_atom": 3, "magnetic_order": "none"}, "notes_on_the_results": {"notes": ["Charges from +2 to −4 were calculated, in a supercell of 85 atoms whose images lie 9.0 Å apart. There, at one mean-value k-point, away from Γ, VASP relaxed 66 defect structures with PBEsol, and then, with r²SCAN, the best at each charge that the defect held. A relaxation stops, often at its first step in the second functional, once it is predicted to gain under 4 meV more in the first or 8 meV in the second, and that gain is counted. One that runs out of steps may have up to 50 meV left. The size correction (after Kumagai and Oba) uses a static permittivity of 29 to 44 by axis. Of two sites it is on the one that is lowest at a charge of −4, by 0.03 eV in PBEsol. Its other charges were started only there, and on another site its levels may differ.", "Aligned by the mean electrostatic potential, HSE06's valence-band top lies 0.72 eV below r²SCAN's, and its conduction-band bottom 0.43 eV above r²SCAN's, whose gap is 2.69 eV with the supercell's settings. Unless it is said below, a deep level stays put while those edges move, so its depth changes by that edge's shift.", "The level (+2/0) takes more than one electron at once, but there the charge +1 lies 0.09 eV higher, so near that a negative U isn't shown. The level (0/−3) isn't settled, since if the localised hole comes out too deep, it comes out too near the valence band. The crossing (0/−4) doesn't depend on that, and lies 1.36 eV above the valence-band top. At the level (−3/−4) the hole is localised on a single O (one with 5 Ba neighbours). Its energy is taken from the orbital that it empties, in the distorted cell with that orbital filled, since r²SCAN would spread it out, and moves with the valence-band top from r²SCAN to HSE06.", "At a charge of −4, its 6 nearest O (at first 1.88 to 2.16 Å away) move by 0.2 to 0.4 Å outwards. At a charge of 0, one O atom nearby moves 1.7 Å, into the empty site, and then has 2 O at 1.46 to 1.51 Å. At a charge of +2, one O atom nearby moves 1.8 Å, into the empty site, and then has 2 O at 1.40 to 1.50 Å, while one other O atom moves 1.2 Å, and 4 atoms have between them formed 3 O–O bonds of 1.40 to 1.50 Å. At a charge of −3 the defect has the localised hole. 79% of its orbital is on one O, with 12% on one Ba nearby. The O's 5 bonds to Ba, of 2.42 to 2.73 Å, lengthen by between 0.02 and 0.12 Å.", "At a charge of −2 it or the atoms near it can rearrange, but the best such structure that was found misses being stable by 0.15 eV where it comes nearest: one O atom nearby moves 2.8 Å, and then has 1 O at 1.44 Å.", "These energies put the crystal 3 meV per atom above its competing phases of other formulas, which is within the functional's error, so it is taken as level with them, which narrows the chemical potentials' range or fixes them.", "At a charge of 0 the defect can capture an electron from the conduction-band bottom, which frees 2.09 eV. Its luminescence isn't settled, since with the atoms held the charge of −1 didn't stay on the defect, so these numbers are only for information. The atoms then move, by 4.6 amu^½ Å in mass-weighted distance, and give 2.05 eV to phonons, so the emission peaks at 0.04 eV. Of that relaxation, 0.07 eV is the correction for the cell's size, mostly for the ions' polarisation beyond it. The motion and its forces are only those within the cell. By the forces that set off that motion, the phonons' mean energy is 13 meV, and so the Huang–Rhys factor is 163. That makes the band 0.38 eV wide at half its height in the cold, and 0.77 eV at 300 K. The two states' parabolas cross 0.00 eV up, which is the classical barrier to capture without light. Any error in HSE06's gap passes into these energies. This capture is at the level (0/−1), 1.75 eV above the valence-band top and 2.09 eV below the conduction-band bottom. That isn't among the levels above, since the state at a charge of −1 misses being stable by 0.50 eV where it comes nearest. In that state, with one unpaired electron and 79% of the atoms' spin on two O, one O atom nearby moves 1.5 Å, and then has 1 O at 1.41 Å.", "By this method a hole also traps itself in the perfect crystal, by 0.42 eV, so no more than the rest of its depth binds it to the defect.", "These numbers aren't settled, and are only for information. Counted from the valence-band top, the runs put the level (0/−3) at 1.25 eV.", "O₂ is taken as no richer than at 1000 K and 1 bar, and all else is at 0 K. With the Fermi level less than 1.37 eV below the conduction-band bottom its energy is below zero, so it would form until it had pushed the Fermi level back."]}, "run_times": {"this_property": ["Our DFT code, r²SCAN single point (17 atoms, 40 k-points): 17 s on 4 vCPUs (AMD EPYC).", "Our DFT code, HSE06 single point with band energies (17 atoms, 49 k-points, bands at 4 k-points): 2.2 min on 16 vCPUs (AMD EPYC).", "Our DFT code, r²SCAN single point with band energies (17 atoms, 81 k-points, bands at 4 k-points): 24 s on 4 vCPUs (AMD EPYC).", "Our DFT code, r²SCAN DFPT Γ-point phonons, permittivity and Born charges with their ground state (17 atoms, 60 k-points, further k-points of its own for the field's response): 45 s on 16 vCPUs (AMD EPYC).", "pydefect, finite-size charge corrections, 65 runs: 2 to 11 s each on 4 vCPUs, summing to 3.5 min.", "Its runs, timed or not, include those on the perfect crystal, and any on an element, but not those behind its hull of competing phases."]}}